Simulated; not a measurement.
{"conductor": "NiAl (CsCl type)", "boundary": "Σ9 (221)[1-10] symmetric tilt boundary", "disorientation_deg": 38.9, "guest": "H as an interstitial", "series": ["The resistance that guests add to the Σ9 (221)[1-10] symmetric tilt boundary of NiAl (CsCl type)", "The resistance that H adds to conductors' grain boundaries"], "method": "Landauer transmission at zero bias between two semi-infinite perfect crystals, from plane-wave PAW DFT in our DFT code, in r²SCAN, PBEsol and LAK (the meta-GGA of Lebeda, Aschebrock and Kümmel), all on one structure. The junction's potential comes from a slab of 103 atoms, with about 15 Å or more of each crystal, k-points that span 38 Å or more, a Gaussian smearing of 0.1 eV and no search for lower electronic states. Each crystal's potential comes from a bulk run of its own. The plane waves fade out smoothly around 510 eV in r²SCAN, 480 eV in PBEsol and 570 eV in LAK. The conductance per area, G, is averaged over the electrons' energies at 300 K, with the atoms at rest, and is summed over 614 inequivalent k-points in r²SCAN, which the program refined. With G₁ and G₂ the perfect crystals' ballistic conductances, the specific resistance is 1/G − (1/G₁ + 1/G₂)/2, a formula that takes the arriving electrons' directions to be randomised. 1 fΩ m² is 10⁻¹⁵ Ω m². Those sizes and methods are of the cell with 4.06 guests per nm². The clean boundary has the same cutoffs, in its own repeat.", "structure_found_by": "The clean boundary is flat, ordered and at 0 K. 5,180 trials on interatomic potentials, ranked by the learned potential PET-MAD, proposed its forms, at the crystal's own composition. r²SCAN relaxed the best in a periodic bicrystal, whose boundaries are about 14 Å apart, and this is the lowest that ended soundly, or the simplest that ties with it. It was then set between two perfect crystals at r²SCAN's lattice, which were held at the offset of that bicrystal's grains, and r²SCAN relaxed the 20 Å between them again, in a slab with about 7 Å or more of each. At 1.35 guests per nm², a learned potential proposed the guest's sites, r²SCAN relaxed 10 of them, and the lowest sound one was taken. Each denser cell starts from that site in a smaller repeat, with no new search, so it needn't be the lowest form at its coverage, and whether it would form wasn't calculated. Every cell was relaxed as a bicrystal with guests at one of its two boundaries, whose grains could part and slide, and then between perfect crystals as the clean one was. The guests are an ordered array, and not a random one. The dilute guest had no moment over 0.1 μB, so no cell has spin.", "tests": "On 15 ordered grain boundaries in 11 conductors, 25 Å of each crystal in the slab changed the resistance by at most 0.5%. Relaxing a region about 10 Å thicker around each of those boundaries changed its resistance by at most 2%. As a second code, SIESTA with TBtrans repeated 200 of our smaller ordered boundaries in PBEsol, on the same structures and by the same formula. Of those, 95 had a guest, and 183 were drawn at random. It gave no result on 2 more. Our DFT code's whole resistance differed from SIESTA's by a median 1.3%, and by at most 20%. In seven null tests, in which the guest was the host's own atom in a shaken supercell, the resistance came within 1.5% of the clean boundary's, and our margin for a real change is twice that. Without the refined run, what the guests add in the main method moved by a median 0.2% of the clean boundary's resistance, and by at most 3%, in 51 cells of 19 cases. A null test at copper's coherent twin was then 3.6% off, so without that run the margin is 7% at a boundary that reflects under a tenth.", "lab_check": "We found no usable measurement of what a known amount of an impurity adds to a boundary's resistance. On elemental metals' clean boundaries this method missed its lab check, as in earlier studies, since real polycrystals resisted up to several times as much.", "doubts": ["Some of these results are doubtful; see the notes after them."], "the_dilute_site": {"about": "In r²SCAN, PBEsol and RPBE, on r²SCAN's structures, scaled to each method's lattice, at a fixed length and at 0 K. A negative energy favours the boundary over the guest's lowest such site in the bulk. In 20 tests, twice the area moved such an energy by about 0.04 eV on average (3 to 6% of the mean size), and by 0.2 eV at most. The lab check above isn't of these energies.", "sort": "an added atom", "distance_from_the_boundary's_plane_A": 1.63, "segregation_energy_eV": {"r²SCAN": -0.57, "PBEsol": -0.53, "RPBE": -0.52}}, "by_coverage": [{"guests_per_nm2": 1.35, "guests'_spacing_along_their_rows_and_between_those_A": [8.6, 8.6], "doubts": ["Some of these results are doubtful; see the notes after them."], "results": {"r²SCAN": {"specific_resistance_fOhm_m2": 1.11, "conductance_per_fOhm_m2": 0.4872, "perfect_crystal's_ballistic_conductance_per_fOhm_m2": 1.06, "percent_of_channels_reflected": 54.0, "program's_estimate_of_the_k_sum's_error_in_the_conductance_percent": 0.7}, "PBEsol": {"specific_resistance_fOhm_m2": 1.06, "conductance_per_fOhm_m2": 0.5009, "perfect_crystal's_ballistic_conductance_per_fOhm_m2": 1.06, "percent_of_channels_reflected": 52.9, "program's_estimate_of_the_k_sum's_error_in_the_conductance_percent": 0.6}, "LAK": {"specific_resistance_fOhm_m2": 1.17, "conductance_per_fOhm_m2": 0.472, "perfect_crystal's_ballistic_conductance_per_fOhm_m2": 1.06, "percent_of_channels_reflected": 55.4, "program's_estimate_of_the_k_sum's_error_in_the_conductance_percent": 0.8}}, "clean_boundary's_specific_resistance_fOhm_m2": {"r²SCAN": 1.11, "PBEsol": 1.06, "LAK": 1.18}, "added_resistance_fOhm_m2": {"r²SCAN": -0.01, "PBEsol": 0.0, "LAK": -0.01}, "added_as_percent_of_the_clean": {"r²SCAN": -1, "PBEsol": 0, "LAK": 0}, "agreement": "The change is within our margin of 3% in every method.", "in_r²SCAN": {"guest's_neighbours_within_1.25_times_its_shortest_bonds_A": {"Ni": [1.6, 1.6]}, "widening_over_the_clean_boundary_A": 0.03, "grains'_slide_from_the_start_A": 0.02, "largest_change_in_a_distance_under_3.5_A_from_the_start_A": 0.01, "guest's_Bader_charge_e": "left out, as the program doubted its basins"}, "notes_on_the_results": {"doubts": ["In r²SCAN and PBEsol and LAK this cell or the clean one lacks the second, refined self-consistent run, so their difference is less sure."]}}, {"guests_per_nm2": 4.06, "guests'_spacing_along_their_rows_and_between_those_A": [4.0, 6.1], "doubts": ["Some of these results are doubtful; see the notes after them."], "results": {"r²SCAN": {"specific_resistance_fOhm_m2": 1.14, "conductance_per_fOhm_m2": 0.4799, "perfect_crystal's_ballistic_conductance_per_fOhm_m2": 1.06, "percent_of_channels_reflected": 54.7, "program's_estimate_of_the_k_sum's_error_in_the_conductance_percent": 0.7}, "PBEsol": {"specific_resistance_fOhm_m2": 1.08, "conductance_per_fOhm_m2": 0.4942, "perfect_crystal's_ballistic_conductance_per_fOhm_m2": 1.06, "percent_of_channels_reflected": 53.6, "program's_estimate_of_the_k_sum's_error_in_the_conductance_percent": 0.8}, "LAK": {"specific_resistance_fOhm_m2": 1.2, "conductance_per_fOhm_m2": 0.4662, "perfect_crystal's_ballistic_conductance_per_fOhm_m2": 1.06, "percent_of_channels_reflected": 56.0, "program's_estimate_of_the_k_sum's_error_in_the_conductance_percent": 0.8}}, "clean_boundary's_specific_resistance_fOhm_m2": {"r²SCAN": 1.11, "PBEsol": 1.06, "LAK": 1.18}, "added_resistance_fOhm_m2": {"r²SCAN": 0.02, "PBEsol": 0.02, "LAK": 0.02}, "added_as_percent_of_the_clean": {"r²SCAN": 2, "PBEsol": 2, "LAK": 2}, "agreement": "The change is within our margin of 3% in every method.", "in_r²SCAN": {"guest's_neighbours_within_1.25_times_its_shortest_bonds_A": {"Ni": [1.6, 1.61]}, "widening_over_the_clean_boundary_A": 0.09, "grains'_slide_from_the_start_A": 0.11, "largest_change_in_a_distance_under_3.5_A_from_the_start_A": 0.08, "guest's_Bader_charge_e": "left out, as the program doubted its basins"}, "notes_on_the_results": {"doubts": ["In r²SCAN and PBEsol and LAK this cell or the clean one lacks the second, refined self-consistent run, so their difference is less sure."]}}], "the_boundary": {"about": "In r²SCAN, for the clean boundary in the periodic bicrystal. A bond joins unlike atoms within 3.1 Å. An atom is disturbed if its neighbours lie, as a root mean square, over a tenth of the shortest bond from their places in either grain.", "lattice_constants_A": [2.864, 2.864, 2.864], "energy_J_m2": 1.198, "excess_volume_A3_per_A2": 0.5, "repeat's_area_A2": 24.6, "the_boundary's_plane_is": "no mirror or glide plane", "disturbed_atoms_per_nm2": 61.0, "net_bonds_missing_per_nm2": 24.4, "shortest_distances_A": {"bicrystal": {"Al–Al": 2.65, "Al–Ni": 2.34, "Ni–Ni": 2.4}, "bulk": {"Al–Al": 2.86, "Al–Ni": 2.48, "Ni–Ni": 2.86}}}, "structure_at_4.06_guests_per_nm2": {"guest's_place_among_the_atoms_between_counted_from_0": 16, "repeat_in_the_plane_A": [[4.05, 0.0, 0.0], [2.025, 6.075, 0.0]], "lower_crystal": {"fills_the_heights_below_A": 4.275, "vectors_A": [[4.05, 0.0, 0.0], [-2.025, 6.075, 0.0], [0.0, -2.7, 0.9546]], "atoms_A": [["Ni", 2.024, 4.873, 4.513], ["Al", 2.024, 4.198, 6.9]]}, "atoms_between_A": [["Ni", 2.023, 4.877, 4.515], ["Al", 4.048, 3.528, 4.992], ["Ni", 2.022, 2.172, 5.456], ["Al", 4.05, 0.83, 5.951], ["Ni", 4.052, 5.56, 6.425], ["Al", 2.025, 4.2, 6.901], ["Ni", 4.047, 2.862, 7.375], ["Al", 2.025, 1.525, 7.844], ["Ni", 4.051, 0.146, 8.345], ["Al", 4.053, 4.863, 8.789], ["Ni", 2.034, 3.573, 9.331], ["Al", 4.054, 2.143, 9.767], ["Ni", 2.009, 0.779, 10.118], ["Al", 2.01, 5.646, 10.86], ["Ni", 4.101, 4.108, 11.118], ["Al", 2.056, 2.74, 11.624], ["H", 3.298, 4.88, 12.273], ["Ni", 4.089, 1.764, 12.383], ["Ni", 2.1, 0.162, 12.498], ["Al", 4.174, 3.806, 13.728], ["Al", 2.088, 5.86, 13.739], ["Al", 2.124, 1.855, 14.227], ["Ni", 2.123, 4.041, 15.225], ["Ni", 4.131, 5.706, 15.277], ["Al", 4.137, 0.562, 16.238], ["Ni", 2.115, 1.942, 16.676], ["Al", 4.143, 3.412, 16.71], ["Ni", 2.118, 4.556, 17.611], ["Al", 4.14, 5.963, 17.957], ["Ni", 4.139, 1.336, 18.481], ["Al", 2.116, 2.624, 18.979], ["Ni", 4.142, 3.981, 19.4], ["Al", 2.117, 5.352, 19.892], ["Ni", 2.117, 0.62, 20.367], ["Al", 4.142, 1.968, 20.864], ["Ni", 2.117, 3.333, 21.336], ["Al", 4.142, 4.672, 21.796], ["Ni", 2.118, 6.01, 22.288], ["Al", 2.118, 1.292, 22.758], ["Ni", 4.143, 2.644, 23.233], ["Al", 2.118, 3.99, 23.72]], "upper_crystal": {"fills_the_heights_above_A": 23.953, "vectors_A": [[-4.05, 0.0, 0.0], [2.025, -6.075, 0.0], [0.0, 2.7, 0.9546]], "atoms_A": [["Ni", 4.144, 1.292, 18.464], ["Al", 4.144, 1.967, 20.85]]}}, "notes_on_the_results": {"doubts": ["Few or none of the search's random starts led straight to this form, so a lower one may well exist."]}, "run_times": ["r²SCAN relaxation between two leads, in our DFT code (70 atoms): 10 s on one H200.", "r²SCAN relaxation of a bicrystal and its third vector, in our DFT code, 2 runs (168 to 169 atoms): 82 to 172 s each on 32 vCPUs (AMD EPYC 9755).", "r²SCAN relaxation between two leads, in our DFT code, 2 runs (71 to 211 atoms): 108 to 308 s each on 32 vCPUs (AMD EPYC, AMD EPYC 9755).", "r²SCAN transmission in our DFT code (307 atoms): 371 s on one H100.", "PBEsol transmission in our DFT code (307 atoms): 335 s on one H100.", "LAK transmission in our DFT code (307 atoms): 378 s on one H100.", "r²SCAN transmission in our DFT code, 2 runs (102 to 103 atoms): 627 to 1,627 s each on 32 vCPUs (Intel Xeon).", "PBEsol transmission in our DFT code, 2 runs (102 to 103 atoms): 503 to 634 s each on 32 vCPUs (Intel Xeon).", "LAK transmission in our DFT code, 2 runs (102 to 103 atoms): 718 to 1,377 s each on 32 vCPUs (Intel Xeon).", "r²SCAN relaxation of a bicrystal and its third vector, in our DFT code, 2 runs (56 to 57 atoms): 69 to 93 s each on 16 vCPUs (AMD EPYC 9755)."]}